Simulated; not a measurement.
{"formula": "MnO2", "space_group": "R-3m", "property": "refractive index and optical absorption", "method": {"name": "r²SCAN+U+rVV10 by independent particles, moved to HSE06's gap, without excitons, local fields, phonons or spin–orbit coupling", "program": "dft", "known_error": "We have no test on magnets, and in our tests on 54 other crystals with direct gaps over 1.2 eV, it missed the refractive index measured below the gap by 3% on average."}, "notes": ["In a magnet one shift for all transitions is crude, and those within an ion's own shell, which colour many such crystals, are missing. Local fields would lower the index and the absorption most for light polarised perpendicular to its layers. In our tests on four layered semiconductors, that index less the one within the layers was 0.2 to 0.6 too high, so a large birefringence may be half the real one, and a small one many times too small or of the wrong sign.", "The onsets share the error of HSE06's gap. In our tests on 44 magnetic insulators of 3d metals, HSE06 missed the measured gap, mostly an edge of absorption, by 0.7 eV on average, and was usually too wide.", "Coordinates of k are in the reciprocal axes of the conventional cell.", "The remaining notes are on the crystal's structure and ground state.", "In our tests on oxides, the gap in r²SCAN with a U missed measured ones by 0.5 eV on average, and was about as often too wide as too narrow.", "r²SCAN+U+rVV10 can choose the wrong magnetic order, or give one to a crystal that really has none."], "caution": "The crystal's structure or ground state is in some doubt; see the notes after the results.", "structure": {"cell": {"a": 2.858, "c": 14.64}, "sites": [["Mn", "3a", 0, 0, 0], ["O", "6c", 0, 0, 0.3982]], "relaxed_in": "r²SCAN+U+rVV10 (U = 1.7 eV on Mn)", "starting_structure": "a calculated one from the Alexandria database"}, "values": {"refractive_index_at_long_wavelengths": 2.37, "electronic_permittivity": 5.61, "refractive_index_at_589_nm": 2.51, "refractive_index_at_589_nm_by_polarisation": {"across c": 2.68, "along c": 2.11}, "birefringence_at_long_wavelengths": 0.498, "birefringence_at_589_nm": 0.575, "abbe_number": 13, "onset_of_direct_absorption_at_1_per_μm_eV": 3.64, "onset_above_band_gap_eV": 0.23, "onset_of_direct_absorption_at_10_per_μm_eV": 3.83, "direct_absorption_at_589_nm_per_μm": 0, "efficiency_of_an_ideal_solar_cell_0.5_μm_thick_by_direct_absorption_percent": 0.7}, "measured": ["Measured on MnO2 (phase not stated): refractive index 2.4.", "Measured on MnO2 (pyrolusite, P42/mnm): refractive index 2.4 (at 589 nm).", "Measured on MnO2 (phase not stated): refractive index 2.25 (at 589 nm)."], "ground_state": {"method": "r²SCAN+U+rVV10", "program": "dft", "energy_above_hull_meV_per_atom": 91, "magnetic_order": "ferromagnetic", "kind_of_order_is_decided_in_this_method": false}, "notes_on_the_results": {"notes": ["Every transition is moved up by 1.17 eV, which makes the least direct gap 3.64 eV, as in HSE06. The band gap in HSE06 is 3.41 eV, and without phonons nothing is absorbed between the two.", "The transition across r²SCAN+U+rVV10's least direct gap, at a point near k = (0, 0.26, 0.66), is weak: its Kane energy 2|p|²/m is 0.57 eV, as a mean over polarisations (0.57 across c and 0.56 along c). The first transition at that point whose mean Kane energy is 1 eV or more lies 0.65 eV higher.", "Up to 11 eV, the mean ε₂, smoothed by 0.1 eV, has 5 peaks, of which the lowest in energy and the most prominent are 10 at 4.6 eV, 10 at 5.3 eV, 8.4 at 6.3 eV and 5.9 at 7.5 eV.", "The remaining notes are on the crystal's structure and ground state.", "The crystal lies 91 meV per atom above another structure of this formula, a measured one (COD 1514234) in space group P4_2/mnm.", "The magnetic order is undecided, since the lowest states are too close to rank with confidence.", "The gap depends on the order: in r²SCAN+U+rVV10 and on the same k-points, another state, with opposed spins and no net moment, has a gap that is 0.22 eV wider."]}, "run_times": {"this_property": ["HSE06 single point with band energies (3 atoms, 196 k-points, bands at 3 k-points, spin-polarised): 8 s on 16 vCPUs (Intel Xeon).", "r²SCAN+U+rVV10 single point with independent-particle optics (3 atoms, 1,350 k-points, 29 bands, k·p interpolation between the k-points, spin-polarised): 46 s on 4 vCPUs (Intel Xeon).", "r²SCAN+U+rVV10 single point with independent-particle optics (3 atoms, 1,350 k-points, 1 k-point for the optics, 10 empty bands, spin-polarised): 28 s on 4 vCPUs (Intel Xeon).", "Together these used 7.1 vCPU-minutes."]}}